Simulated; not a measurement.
{"formula": "Ca2InN", "space_group": "Cmcm", "property": "vacancy", "of": {"defect": "N vacancy", "charge": 0}, "method": {"name": "r²SCAN supercell, relaxed in a fixed cell", "program": "dft", "known_error": "In 25 pure metals the vacancy's energy was 0.3 eV from the measured one on average and up to 1.1 eV off; no alloy or metallic compound was checked, and of magnetic compounds only two oxides, whose O vacancies were 0.3 and 0.9 eV too high."}, "notes": ["It is in a supercell of 48 atoms that repeats every 9.9 Å.", "Its cell was run without spin, so no moment was looked for.", "In the compound the chemical potential of N is at most its element's, and wherever it is lower, the vacancy costs less by as much."], "caution": "Some of these results are doubtful; see the notes after them.", "values": {"formation_energy_with_its_atom_put_in_its_element_eV": 1.67, "the_same_with_no_atom_moved_eV": 2.56, "element_as": "N₂ molecules", "change_of_net_moment_muB": null}, "structure": {"cell": {"a": 3.484, "b": 20.298, "c": 4.972}, "sites": [["Ca", "4c", 0, 0.1217, 0.25], ["Ca", "4c", 0, 0.281, 0.25], ["In", "4c", 0, 0.4617, 0.25], ["N", "4c", 0, 0.6995, 0.25]], "relaxed_in": "r²SCAN", "starting_structure": "a measured one from the Crystallography Open Database"}, "ground_state": {"method": "r²SCAN", "program": "dft", "energy_above_hull_meV_per_atom": 0, "magnetic_order": "none"}, "notes_on_the_results": {"notes": ["Relaxing moves the nearest atoms: 6 Ca by 0.16 to 0.29 Å outwards.", "One In lies 7.5 Å away, about as far as the supercell reaches, yet its bond to one In, which is 7.5 Å from the defect, goes from 3.48 to 3.37 Å. So the distortion may be that of the defect and its copies together, and a lone one's may differ. A learned potential (PET-OMat) gave DFT its first guess, and found no other low minimum by pushing the atoms around this vacancy."]}, "run_times": {"this_property": ["The learned potential PET-OMat, relaxations of a supercell with a vacancy (47 atoms, 1 defect position): 33 s on 16 vCPUs (Intel Xeon).", "r²SCAN relaxation in a fixed cell, 2 runs (16 k-points, 4 steps): 21 s (48 atoms) and 27 s (47 atoms) on 16 vCPUs (AMD EPYC).", "r²SCAN single point (8 atoms, 768 k-points): 4 s on one H100 GPU.", "r²SCAN single point (8 atoms, 96 k-points): 11 s on 4 vCPUs (Intel Xeon 6975P-C).", "r²SCAN single point, 2 runs (47 atoms): 19 s (16 k-points) and 2.3 min (128 k-points) on 16 vCPUs.", "Together these used 64 vCPU-minutes and 4 s of an H100.", "Its runs, timed or not, include those on the perfect crystal, but not any shared ones behind its element's energy."]}}